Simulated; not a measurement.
{"series": "Guests on La's site in La2O3 (P-3m1)", "what_changes": "the guest", "about": "These values are gathered from the members' own records, and the series may have further members that aren't given here. A pair of members is compared in the methods that have both. The methods disagree on it if two put it in opposite orders, each by more than any stated margin, and it's otherwise too close to tell if one is within that margin. Signs are counted likewise. A percentage is null where the mean size is within the margin. Agreement between methods doesn't show that they're right.", "quantities": [{"quantity": "the donor level, at which it stops being positive, in eV below the conduction-band bottom", "methods_and_checks": ["Each member is one guest atom in a supercell at one k-point, corrected for the cell's size, and usually by a larger cell in r²SCAN, which in narrow gaps has four. With VASP its structures were searched for in PBEsol and relaxed in r²SCAN, with rVV10 where that is named. The hybrids HSE06 and DD-RSH-CAM, in our DFT code, start mainly from those and from each other's, and r²SCAN's levels are set against HSE06's band edges, so the three aren't independent. Spin–orbit coupling is left out. Where an element has several sites, members may be on different ones. A value that isn't settled is left out, and the members' own records have further doubts. On 104 measured levels r²SCAN was 14% of the gap off on average, which passed our mark. It missed on 3d metals on a site and in Ge. On 105 measured levels HSE06 was 13% of the gap off on average, which passed our mark. It missed on 3d metals on a site, on interstitials and in Ge. On 98 measured levels DD-RSH-CAM was 16% of the gap off on average, which passed our mark. It missed on 3d metals on a site, on interstitials, in Ge, on single acceptors, on interstitial hydrogen and on 3d metals. The tests of the method as it's run here weren't blind: the calculation, and our rules for which values count, were refined after results on those cases had been seen, though nothing was fitted to them. In earlier blind tests against measurement, all three passed our mark on hydrogen and missed it on single donors, and r²SCAN passed it on 3d metals and missed it on single acceptors. A level in the gap is never negative, so the tally of signs says nothing here."], "members": [{"member": "Li", "note": "None is counted, though there may be one, in r²SCAN. It isn't settled in HSE06 and DD-RSH-CAM."}, {"member": "Be", "note": "It is (+1/−1) in each method. It has no larger supercell.", "r²SCAN": 3.98, "HSE06": 3.82, "DD-RSH-CAM": 4.05}, {"member": "B", "note": "It is (+2/0) in each method.", "r²SCAN": 4.08, "HSE06": 3.96, "DD-RSH-CAM": 4.22}, {"member": "C", "note": "It is (+1/−3) in r²SCAN and HSE06. It is (+1/−4) in DD-RSH-CAM.", "r²SCAN": 1.44, "HSE06": 1.27, "DD-RSH-CAM": 1.52}, {"member": "Na", "note": "None is counted, though there may be one, in r²SCAN. It isn't settled in HSE06 and DD-RSH-CAM. HSE06 isn't given the part of the larger supercell's change that it has already gained."}, {"member": "Mg", "note": "It is (+1/−1) in each method.", "r²SCAN": 4.08, "HSE06": 3.91, "DD-RSH-CAM": 4.14}, {"member": "Al", "note": "It is (+2/0) in each method. It was also given starting structures that our other runs suggested, which other members may have lacked.", "r²SCAN": 4.32, "HSE06": 4.15, "DD-RSH-CAM": 4.39}, {"member": "Si", "note": "It is (+1/−1) in r²SCAN. It isn't settled in HSE06 and DD-RSH-CAM.", "r²SCAN": 0.66}, {"member": "P", "note": "It is (+2/0) in each method.", "r²SCAN": 1.58, "HSE06": 1.46, "DD-RSH-CAM": 1.61}, {"member": "K", "note": "None is counted, though there may be one, in r²SCAN. It isn't settled in HSE06 and DD-RSH-CAM."}, {"member": "Ca", "note": "It is (+1/−1) in each method.", "r²SCAN": 4.27, "HSE06": 4.08, "DD-RSH-CAM": 4.29}, {"member": "Sc", "note": "It is (+2/0) in each method.", "r²SCAN": 4.45, "HSE06": 4.26, "DD-RSH-CAM": 4.47}, {"member": "Ti", "r²SCAN": 1.04, "HSE06": 1.17, "DD-RSH-CAM": 1.68}, {"member": "V", "note": "It was also given starting structures that our other runs suggested, which other members may have lacked.", "r²SCAN": 2.12, "HSE06": 2.22, "DD-RSH-CAM": 2.95}, {"member": "Cr", "r²SCAN": 2.16, "HSE06": 2.4, "DD-RSH-CAM": 3.33}, {"member": "Mn", "note": "It is (+2/0) in r²SCAN and HSE06. It isn't settled in DD-RSH-CAM. It was also given starting structures that our other runs suggested, which other members may have lacked.", "r²SCAN": 3.48, "HSE06": 3.85}, {"member": "Fe", "note": "It is (+2/0) in HSE06 and DD-RSH-CAM.", "r²SCAN": 4.3, "HSE06": 4.5, "DD-RSH-CAM": 4.53}, {"member": "Co", "note": "It is (+3/0) in DD-RSH-CAM. It was also given starting structures that our other runs suggested, which other members may have lacked.", "r²SCAN": 3.72, "HSE06": 4.25, "DD-RSH-CAM": 4.49}, {"member": "Ni", "note": "It is (+2/0) in r²SCAN and HSE06. It isn't settled in DD-RSH-CAM. It was also given starting structures that our other runs suggested, which other members may have lacked.", "r²SCAN": 4.15, "HSE06": 4.05}, {"member": "Cu", "note": "It is (+2/0) in r²SCAN. It is (+1/−1) in DD-RSH-CAM. It has no larger supercell.", "r²SCAN": 4.17, "HSE06": 3.96, "DD-RSH-CAM": 4.05}, {"member": "Zn", "note": "It is (+1/−1) in each method.", "r²SCAN": 4.07, "HSE06": 3.91, "DD-RSH-CAM": 4.15}, {"member": "Ga", "note": "It is (+2/0) in each method.", "r²SCAN": 4.3, "HSE06": 4.14, "DD-RSH-CAM": 4.39}, {"member": "Ge", "note": "It is (+1/−1) in each method. It was also given starting structures that our other runs suggested, which other members may have lacked.", "r²SCAN": 2.05, "HSE06": 1.85, "DD-RSH-CAM": 2.02}, {"member": "As", "note": "It is (+2/0) in each method.", "r²SCAN": 3.02, "HSE06": 2.83, "DD-RSH-CAM": 2.97}, {"member": "Sr", "note": "It is (+1/−1) in each method. It was also given starting structures that our other runs suggested, which other members may have lacked.", "r²SCAN": 4.44, "HSE06": 4.23, "DD-RSH-CAM": 4.43}, {"member": "Y", "note": "It is (+2/0) in r²SCAN. It isn't settled in HSE06 and DD-RSH-CAM.", "r²SCAN": 4.47}, {"member": "Zr", "note": "It is (+1/−1) in r²SCAN. It isn't settled in HSE06 and DD-RSH-CAM.", "r²SCAN": 0.57}, {"member": "Nb", "note": "It is (+1/−1) in HSE06 and DD-RSH-CAM. At a charge of +3 the larger supercell gave no usable energy for its lowest state.", "r²SCAN": 0.94, "HSE06": 0.91, "DD-RSH-CAM": 1.24}, {"member": "Mo", "note": "It is (+1/−1) in each method.", "r²SCAN": 1.5, "HSE06": 1.54, "DD-RSH-CAM": 1.95}, {"member": "Ru", "note": "It is (+2/0) in each method.", "r²SCAN": 3.08, "HSE06": 3.2, "DD-RSH-CAM": 3.68}, {"member": "Rh", "note": "It is (+2/0) in r²SCAN and HSE06. At a charge of +6 and +5 the larger supercell gave no usable energy for its lowest state.", "r²SCAN": 3.71, "HSE06": 3.85, "DD-RSH-CAM": 4.35}, {"member": "Pd", "note": "It is (+1/−1) in r²SCAN and HSE06. It is (+2/−1) in DD-RSH-CAM.", "r²SCAN": 3.79, "HSE06": 3.97, "DD-RSH-CAM": 4.3}, {"member": "Ag", "note": "It is (+2/0) in r²SCAN and HSE06. It is (+1/−2) in DD-RSH-CAM. HSE06 isn't given the part of the larger supercell's change that it has already gained.", "r²SCAN": 4.09, "HSE06": 3.94, "DD-RSH-CAM": 4.14}, {"member": "Cd", "note": "It is (+1/−1) in each method.", "r²SCAN": 4.14, "HSE06": 3.97, "DD-RSH-CAM": 4.19}, {"member": "In", "note": "It is (+2/0) in each method.", "r²SCAN": 4.21, "HSE06": 4.03, "DD-RSH-CAM": 4.25}, {"member": "Sn", "note": "It is (+1/−1) in each method. It was also given starting structures that our other runs suggested, which other members may have lacked.", "r²SCAN": 2.39, "HSE06": 2.3, "DD-RSH-CAM": 2.52}, {"member": "Sb", "note": "It is (+2/0) in each method. It was also given starting structures that our other runs suggested, which other members may have lacked.", "r²SCAN": 2.9, "HSE06": 2.8, "DD-RSH-CAM": 2.97}, {"member": "Ba", "note": "It is (+1/−1) in each method.", "r²SCAN": 4.33, "HSE06": 4.14, "DD-RSH-CAM": 4.36}, {"member": "Ce", "r²SCAN": 2.18, "HSE06": 2.48, "DD-RSH-CAM": 2.72}, {"member": "Gd", "note": "It is (+2/0) in each method. Its 4f electrons are held in the core.", "r²SCAN": 4.51, "HSE06": 4.33, "DD-RSH-CAM": 4.54}, {"member": "Er", "note": "It is (+2/0) in each method. Its 4f electrons are held in the core.", "r²SCAN": 4.44, "HSE06": 4.28, "DD-RSH-CAM": 4.49}, {"member": "Ta", "note": "It is (+2/0) in HSE06 and DD-RSH-CAM.", "r²SCAN": 0.96, "HSE06": 0.94, "DD-RSH-CAM": 1.24}, {"member": "W", "note": "It is (+2/0) in each method.", "r²SCAN": 1.62, "HSE06": 1.57, "DD-RSH-CAM": 1.92}, {"member": "Re", "note": "It is (+2/0) in each method.", "r²SCAN": 2.16, "HSE06": 2.09, "DD-RSH-CAM": 2.45}, {"member": "Ir", "note": "It is (+2/0) in r²SCAN and HSE06. At a charge of +6 the larger supercell gave no usable energy for its lowest state.", "r²SCAN": 3.3, "HSE06": 3.35, "DD-RSH-CAM": 3.7}, {"member": "Pt", "note": "It is (+1/−1) in each method.", "r²SCAN": 3.47, "HSE06": 3.51, "DD-RSH-CAM": 3.93}, {"member": "Au", "note": "It is (+2/0) in each method.", "r²SCAN": 4.12, "HSE06": 3.96, "DD-RSH-CAM": 4.2}, {"member": "Pb", "note": "It is (+1/−1) in each method.", "r²SCAN": 3.54, "HSE06": 3.48, "DD-RSH-CAM": 3.72}, {"member": "Bi", "note": "It is (+2/0) in each method.", "r²SCAN": 3.99, "HSE06": 3.88, "DD-RSH-CAM": 4.1}], "agreement": {"margin": 0.05, "all methods": {"on_each_member's_sign": {"agree": 43, "disagree": 0}, "on_each_pair's_order": {"agree": 771, "disagree": 57, "too_close_to_tell": 75}}, "HSE06 against r²SCAN": {"on_each_member's_sign": {"agree": 43, "disagree": 0}, "on_each_pair's_order": {"agree": 808, "disagree": 28, "too_close_to_tell": 67}, "mean_difference": -0.0419, "mean_absolute_difference_as_percent_of_the_mean_size": 4.8, "mean_absolute_difference_in_changes_between_members_as_percent_of_their_mean_size": 14.7}, "DD-RSH-CAM against r²SCAN": {"on_each_member's_sign": {"agree": 41, "disagree": 0}, "on_each_pair's_order": {"agree": 699, "disagree": 52, "too_close_to_tell": 69}, "mean_difference": 0.236, "mean_absolute_difference_as_percent_of_the_mean_size": 7.6, "mean_absolute_difference_in_changes_between_members_as_percent_of_their_mean_size": 23.1}}}, {"quantity": "the acceptor level, at which it turns negative, in eV above the valence-band top", "methods_and_checks": ["Each member is one guest atom in a supercell at one k-point, corrected for the cell's size, and usually by a larger cell in r²SCAN, which in narrow gaps has four. With VASP its structures were searched for in PBEsol and relaxed in r²SCAN, with rVV10 where that is named. The hybrids HSE06 and DD-RSH-CAM, in our DFT code, start mainly from those and from each other's, and r²SCAN's levels are set against HSE06's band edges, so the three aren't independent. Spin–orbit coupling is left out. Where an element has several sites, members may be on different ones. A value that isn't settled is left out, and the members' own records have further doubts. On 104 measured levels r²SCAN was 14% of the gap off on average, which passed our mark. It missed on 3d metals on a site and in Ge. On 105 measured levels HSE06 was 13% of the gap off on average, which passed our mark. It missed on 3d metals on a site, on interstitials and in Ge. On 98 measured levels DD-RSH-CAM was 16% of the gap off on average, which passed our mark. It missed on 3d metals on a site, on interstitials, in Ge, on single acceptors, on interstitial hydrogen and on 3d metals. The tests of the method as it's run here weren't blind: the calculation, and our rules for which values count, were refined after results on those cases had been seen, though nothing was fitted to them. In earlier blind tests against measurement, all three passed our mark on hydrogen and missed it on single donors, and r²SCAN passed it on 3d metals and missed it on single acceptors. A level in the gap is never negative, so the tally of signs says nothing here."], "members": [{"member": "Li", "note": "It is (0/−2) in each method.", "r²SCAN": 1.36, "HSE06": 1.48, "DD-RSH-CAM": 2.25}, {"member": "Be", "note": "It is (+1/−1) in each method. It has no larger supercell.", "r²SCAN": 1.3, "HSE06": 1.41, "DD-RSH-CAM": 2.18}, {"member": "B", "r²SCAN": 4.68, "HSE06": 4.73, "DD-RSH-CAM": 5.42}, {"member": "C", "note": "It is (+1/−3) in r²SCAN and HSE06. It is (+1/−4) in DD-RSH-CAM.", "r²SCAN": 3.85, "HSE06": 3.96, "DD-RSH-CAM": 4.71}, {"member": "Na", "note": "It is (0/−2) in each method. HSE06 isn't given the part of the larger supercell's change that it has already gained.", "r²SCAN": 1.25, "HSE06": 1.37, "DD-RSH-CAM": 2.15}, {"member": "Mg", "note": "It is (+1/−1) in each method.", "r²SCAN": 1.2, "HSE06": 1.33, "DD-RSH-CAM": 2.09}, {"member": "Al", "note": "It was also given starting structures that our other runs suggested, which other members may have lacked.", "r²SCAN": 4.74, "HSE06": 4.81, "DD-RSH-CAM": 5.51}, {"member": "Si", "note": "It is (+1/−1) in r²SCAN. It isn't settled in HSE06 and DD-RSH-CAM.", "r²SCAN": 4.62}, {"member": "P", "note": "None is counted, though there may be one, in each method."}, {"member": "K", "note": "It is (0/−2) in each method.", "r²SCAN": 1.02, "HSE06": 1.17, "DD-RSH-CAM": 1.96}, {"member": "Ca", "note": "It is (+1/−1) in each method.", "r²SCAN": 1.01, "HSE06": 1.15, "DD-RSH-CAM": 1.94}, {"member": "Sc", "r²SCAN": 4.82, "HSE06": 4.89, "DD-RSH-CAM": 5.59}, {"member": "Ti", "note": "It is (0/−2) in DD-RSH-CAM.", "r²SCAN": 4.59, "HSE06": 4.76, "DD-RSH-CAM": 5.58}, {"member": "V", "note": "It was also given starting structures that our other runs suggested, which other members may have lacked.", "r²SCAN": 4.3, "HSE06": 4.27, "DD-RSH-CAM": 4.91}, {"member": "Cr", "r²SCAN": 3.18, "HSE06": 2.92, "DD-RSH-CAM": 3.55}, {"member": "Mn", "note": "It was also given starting structures that our other runs suggested, which other members may have lacked.", "r²SCAN": 2.55, "HSE06": 2.31, "DD-RSH-CAM": 2.52}, {"member": "Fe", "r²SCAN": 3.33, "HSE06": 3.12, "DD-RSH-CAM": 4.16}, {"member": "Co", "note": "It was also given starting structures that our other runs suggested, which other members may have lacked.", "r²SCAN": 2.43, "HSE06": 2.1, "DD-RSH-CAM": 2.7}, {"member": "Ni", "note": "It isn't settled in DD-RSH-CAM. It was also given starting structures that our other runs suggested, which other members may have lacked.", "r²SCAN": 2.03, "HSE06": 1.65}, {"member": "Cu", "note": "It is (+1/−1) in DD-RSH-CAM. It has no larger supercell.", "r²SCAN": 1.88, "HSE06": 1.51, "DD-RSH-CAM": 2.18}, {"member": "Zn", "note": "It is (+1/−1) in each method.", "r²SCAN": 1.21, "HSE06": 1.32, "DD-RSH-CAM": 2.08}, {"member": "Ga", "note": "It is (0/−2) in each method.", "r²SCAN": 4.0, "HSE06": 4.04, "DD-RSH-CAM": 4.83}, {"member": "Ge", "note": "It is (+1/−1) in each method. It was also given starting structures that our other runs suggested, which other members may have lacked.", "r²SCAN": 3.24, "HSE06": 3.38, "DD-RSH-CAM": 4.22}, {"member": "As", "note": "None is counted, though there may be one, in each method."}, {"member": "Sr", "note": "It is (+1/−1) in each method. It was also given starting structures that our other runs suggested, which other members may have lacked.", "r²SCAN": 0.85, "HSE06": 1.0, "DD-RSH-CAM": 1.8}, {"member": "Y", "note": "None is counted, though there may be one, in r²SCAN. It isn't settled in HSE06 and DD-RSH-CAM."}, {"member": "Zr", "note": "It is (+1/−1) in r²SCAN. It isn't settled in HSE06 and DD-RSH-CAM.", "r²SCAN": 4.71}, {"member": "Nb", "note": "It is (+1/−1) in HSE06 and DD-RSH-CAM. At a charge of +3 the larger supercell gave no usable energy for its lowest state.", "r²SCAN": 4.36, "HSE06": 4.32, "DD-RSH-CAM": 4.99}, {"member": "Mo", "note": "It is (+1/−1) in each method.", "r²SCAN": 3.79, "HSE06": 3.7, "DD-RSH-CAM": 4.28}, {"member": "Ru", "r²SCAN": 3.14, "HSE06": 3.06, "DD-RSH-CAM": 3.87}, {"member": "Rh", "note": "At a charge of +6 and +5 the larger supercell gave no usable energy for its lowest state.", "r²SCAN": 2.33, "HSE06": 2.17, "DD-RSH-CAM": 2.77}, {"member": "Pd", "note": "It is (+1/−1) in r²SCAN and HSE06. It is (+2/−1) in DD-RSH-CAM.", "r²SCAN": 1.49, "HSE06": 1.26, "DD-RSH-CAM": 1.93}, {"member": "Ag", "note": "It is (0/−2) in r²SCAN and HSE06. It is (+1/−2) in DD-RSH-CAM. HSE06 isn't given the part of the larger supercell's change that it has already gained.", "r²SCAN": 1.78, "HSE06": 1.59, "DD-RSH-CAM": 2.1}, {"member": "Cd", "note": "It is (+1/−1) in each method.", "r²SCAN": 1.14, "HSE06": 1.27, "DD-RSH-CAM": 2.05}, {"member": "In", "note": "It is (0/−2) in each method.", "r²SCAN": 3.56, "HSE06": 3.56, "DD-RSH-CAM": 4.3}, {"member": "Sn", "note": "It is (+1/−1) in each method. It was also given starting structures that our other runs suggested, which other members may have lacked.", "r²SCAN": 2.9, "HSE06": 2.93, "DD-RSH-CAM": 3.71}, {"member": "Sb", "note": "It is (0/−2) in each method. It was also given starting structures that our other runs suggested, which other members may have lacked.", "r²SCAN": 4.05, "HSE06": 3.95, "DD-RSH-CAM": 4.59}, {"member": "Ba", "note": "It is (+1/−1) in each method.", "r²SCAN": 0.96, "HSE06": 1.09, "DD-RSH-CAM": 1.87}, {"member": "Ce", "note": "It isn't settled in r²SCAN.", "HSE06": 5.06, "DD-RSH-CAM": 5.74}, {"member": "Gd", "note": "It isn't settled in r²SCAN. Its 4f electrons are held in the core.", "HSE06": 4.96, "DD-RSH-CAM": 5.66}, {"member": "Er", "note": "Its 4f electrons are held in the core.", "r²SCAN": 4.87, "HSE06": 4.94, "DD-RSH-CAM": 5.65}, {"member": "Ta", "note": "It is (0/−2) in each method.", "r²SCAN": 4.61, "HSE06": 4.7, "DD-RSH-CAM": 5.44}, {"member": "W", "r²SCAN": 4.19, "HSE06": 4.27, "DD-RSH-CAM": 4.94}, {"member": "Re", "r²SCAN": 3.33, "HSE06": 3.42, "DD-RSH-CAM": 3.96}, {"member": "Ir", "note": "At a charge of +6 the larger supercell gave no usable energy for its lowest state.", "r²SCAN": 2.7, "HSE06": 2.7, "DD-RSH-CAM": 3.41}, {"member": "Pt", "note": "It is (+1/−1) in each method.", "r²SCAN": 1.82, "HSE06": 1.72, "DD-RSH-CAM": 2.3}, {"member": "Au", "note": "It is (0/−2) in each method.", "r²SCAN": 2.27, "HSE06": 2.23, "DD-RSH-CAM": 2.82}, {"member": "Pb", "note": "It is (+1/−1) in each method.", "r²SCAN": 1.75, "HSE06": 1.76, "DD-RSH-CAM": 2.51}, {"member": "Bi", "note": "It is (0/−2) in each method.", "r²SCAN": 4.01, "HSE06": 3.93, "DD-RSH-CAM": 4.58}], "agreement": {"margin": 0.05, "all methods": {"on_each_member's_sign": {"agree": 44, "disagree": 0}, "on_each_pair's_order": {"agree": 882, "disagree": 29, "too_close_to_tell": 33}}, "HSE06 against r²SCAN": {"on_each_member's_sign": {"agree": 42, "disagree": 0}, "on_each_pair's_order": {"agree": 818, "disagree": 14, "too_close_to_tell": 29}, "mean_difference": -0.0148, "mean_absolute_difference_as_percent_of_the_mean_size": 4.4, "mean_absolute_difference_in_changes_between_members_as_percent_of_their_mean_size": 11.1}, "DD-RSH-CAM against r²SCAN": {"on_each_member's_sign": {"agree": 41, "disagree": 0}, "on_each_pair's_order": {"agree": 763, "disagree": 24, "too_close_to_tell": 33}, "mean_difference": 0.697, "mean_absolute_difference_as_percent_of_the_mean_size": 24.7, "mean_absolute_difference_in_changes_between_members_as_percent_of_their_mean_size": 16.4}}}, {"quantity": "formation energy from the elements at 0 K, with the Fermi level in mid-gap, in eV", "methods_and_checks": ["The guest comes from its element at 0 K, and any atom that it replaces returns to its own, so no compound limits their chemical potentials. The Fermi level is in the middle of HSE06's gap, and each method has its own lowest charge there. The elements have r²SCAN's structures and magnetic orders in each method, but for weak moments and moves worth under 0.05 eV, and any change that r²SCAN found in a larger supercell is added in each. Unless it's noted otherwise, the r²SCAN and rev-vdW-DF2 values are VASP's, shifted by our DFT code's difference from it on single points in r²SCAN. The HSE06 value comes from the same code and supercells as its levels, with no dispersion forces. The rev-vdW-DF2 value comes from single points in VASP on r²SCAN's structures and spins, at each charge within 0.5 eV of the lowest in r²SCAN. HSE06's and rev-vdW-DF2's formation energies haven't been checked against measurements."], "members": [{"member": "Li", "note": "HSE06's value rests on elemental La, and a hybrid is poorly suited to a metal with partly filled d bands.", "r²SCAN": 5.08, "HSE06": 5.07, "rev-vdW-DF2": 4.57}, {"member": "Be", "note": "HSE06's value rests on elemental La, and a hybrid is poorly suited to a metal with partly filled d bands. It has no larger supercell.", "r²SCAN": 4.16, "HSE06": 4.05, "rev-vdW-DF2": 3.88}, {"member": "B", "note": "HSE06's value rests on elemental La, and a hybrid is poorly suited to a metal with partly filled d bands.", "r²SCAN": 4.07, "HSE06": 3.66, "rev-vdW-DF2": 4.06}, {"member": "C", "note": "HSE06's value rests on elemental La, and a hybrid is poorly suited to a metal with partly filled d bands. The shift of VASP's values is 0.27 eV downwards.", "r²SCAN": 7.31, "HSE06": 6.77, "rev-vdW-DF2": 7.23}, {"member": "Na", "note": "HSE06's value rests on elemental La, and a hybrid is poorly suited to a metal with partly filled d bands. HSE06 isn't given the part of the larger supercell's change that it has already gained.", "r²SCAN": 5.24, "HSE06": 5.28, "rev-vdW-DF2": 4.83}, {"member": "Mg", "note": "HSE06's value rests on elemental La, and a hybrid is poorly suited to a metal with partly filled d bands.", "r²SCAN": 3.32, "HSE06": 3.38, "rev-vdW-DF2": 3.07}, {"member": "Al", "note": "HSE06's value rests on elemental La, and a hybrid is poorly suited to a metal with partly filled d bands. It was also given starting structures that our other runs suggested, which other members may have lacked.", "r²SCAN": 1.94, "HSE06": 1.9, "rev-vdW-DF2": 1.99}, {"member": "Si", "note": "HSE06's value rests on elemental La, and a hybrid is poorly suited to a metal with partly filled d bands.", "r²SCAN": 1.82, "HSE06": 1.63, "rev-vdW-DF2": 2.12}, {"member": "P", "note": "HSE06's value rests on elemental La, and a hybrid is poorly suited to a metal with partly filled d bands.", "r²SCAN": 3.12, "HSE06": 2.68, "rev-vdW-DF2": 3.7}, {"member": "K", "note": "HSE06's value rests on elemental La, and a hybrid is poorly suited to a metal with partly filled d bands.", "r²SCAN": 5.33, "HSE06": 5.43, "rev-vdW-DF2": 4.8}, {"member": "Ca", "note": "HSE06's value rests on elemental La, and a hybrid is poorly suited to a metal with partly filled d bands.", "r²SCAN": 2.0, "HSE06": 2.14, "rev-vdW-DF2": 1.67}, {"member": "Sc", "note": "HSE06's value rests on elemental La and Sc, and a hybrid is poorly suited to a metal with partly filled d bands.", "r²SCAN": 0.39, "HSE06": 0.28, "rev-vdW-DF2": 0.34}, {"member": "Ti", "note": "HSE06's value rests on elemental La and Ti, and a hybrid is poorly suited to a metal with partly filled d bands. The shift of VASP's values is 0.27 eV downwards.", "r²SCAN": 0.72, "HSE06": 0.51, "rev-vdW-DF2": 0.9}, {"member": "V", "note": "The charge in mid-gap is +2 in r²SCAN, +1 in HSE06, +2 in rev-vdW-DF2. HSE06's value rests on elemental La and V, and a hybrid is poorly suited to a metal with partly filled d bands. The shift of VASP's values is 0.39 eV downwards. It was also given starting structures that our other runs suggested, which other members may have lacked.", "r²SCAN": 2.74, "HSE06": 2.34, "rev-vdW-DF2": 3.02}, {"member": "Cr", "note": "HSE06's value rests on elemental Cr and La, and a hybrid is poorly suited to a magnetic metal.", "r²SCAN": 4.47, "HSE06": 4.49, "rev-vdW-DF2": 4.74}, {"member": "Mn", "note": "HSE06's value rests on elemental La and Mn, and a hybrid is poorly suited to a magnetic metal. It was also given starting structures that our other runs suggested, which other members may have lacked.", "r²SCAN": 4.89, "HSE06": 4.2, "rev-vdW-DF2": 5.4}, {"member": "Fe", "note": "HSE06's value rests on elemental Fe and La, and a hybrid is poorly suited to a magnetic metal.", "r²SCAN": 5.68, "HSE06": 5.02, "rev-vdW-DF2": 6.09}, {"member": "Co", "note": "HSE06's value rests on elemental Co and La, and a hybrid is poorly suited to a magnetic metal. It was also given starting structures that our other runs suggested, which other members may have lacked.", "r²SCAN": 6.85, "HSE06": 5.71, "rev-vdW-DF2": 7.32}, {"member": "Ni", "note": "HSE06's value rests on elemental La and Ni, and a hybrid is poorly suited to a magnetic metal. It was also given starting structures that our other runs suggested, which other members may have lacked.", "r²SCAN": 7.27, "HSE06": 6.36, "rev-vdW-DF2": 7.73}, {"member": "Cu", "note": "HSE06's value rests on elemental La, and a hybrid is poorly suited to a metal with partly filled d bands. It has no larger supercell.", "r²SCAN": 7.71, "HSE06": 7.42, "rev-vdW-DF2": 7.16}, {"member": "Zn", "note": "HSE06's value rests on elemental La, and a hybrid is poorly suited to a metal with partly filled d bands.", "r²SCAN": 5.84, "HSE06": 5.72, "rev-vdW-DF2": 5.62}, {"member": "Ga", "note": "HSE06's value rests on elemental La, and a hybrid is poorly suited to a metal with partly filled d bands.", "r²SCAN": 4.71, "HSE06": 4.59, "rev-vdW-DF2": 4.69}, {"member": "Ge", "note": "HSE06's value rests on elemental La, and a hybrid is poorly suited to a metal with partly filled d bands. The shift of VASP's values is 0.26 eV downwards. It was also given starting structures that our other runs suggested, which other members may have lacked.", "r²SCAN": 5.23, "HSE06": 4.98, "rev-vdW-DF2": 5.42}, {"member": "As", "note": "HSE06's value rests on elemental La, and a hybrid is poorly suited to a metal with partly filled d bands.", "r²SCAN": 6.31, "HSE06": 6.13, "rev-vdW-DF2": 6.03}, {"member": "Sr", "note": "HSE06's value rests on elemental La, and a hybrid is poorly suited to a metal with partly filled d bands. It was also given starting structures that our other runs suggested, which other members may have lacked.", "r²SCAN": 2.13, "HSE06": 2.25, "rev-vdW-DF2": 1.81}, {"member": "Y", "note": "HSE06's value rests on elemental La and Y, and a hybrid is poorly suited to a metal with partly filled d bands.", "r²SCAN": -0.13, "HSE06": -0.11, "rev-vdW-DF2": -0.12}, {"member": "Zr", "note": "HSE06's value rests on elemental La and Zr, and a hybrid is poorly suited to a metal with partly filled d bands.", "r²SCAN": -0.19, "HSE06": -0.23, "rev-vdW-DF2": 0.06}, {"member": "Nb", "note": "HSE06's value rests on elemental La and Nb, and a hybrid is poorly suited to a metal with partly filled d bands. At a charge of +3 the larger supercell gave no usable energy for its lowest state.", "r²SCAN": 1.64, "HSE06": 1.5, "rev-vdW-DF2": 2.0}, {"member": "Mo", "note": "HSE06's value rests on elemental La and Mo, and a hybrid is poorly suited to a metal with partly filled d bands.", "r²SCAN": 4.84, "HSE06": 4.7, "rev-vdW-DF2": 5.16}, {"member": "Ru", "note": "HSE06's value rests on elemental La and Ru, and a hybrid is poorly suited to a metal with partly filled d bands.", "r²SCAN": 7.93, "HSE06": 7.45, "rev-vdW-DF2": 8.29}, {"member": "Rh", "note": "At a charge of +6 and +5 the larger supercell gave no usable energy for its lowest state.", "r²SCAN": 8.24, "rev-vdW-DF2": 8.17}, {"member": "Pd", "note": "HSE06's value rests on elemental La and Pd, and a hybrid is poorly suited to a metal with partly filled d bands.", "r²SCAN": 7.93, "HSE06": 7.56, "rev-vdW-DF2": 7.65}, {"member": "Ag", "note": "HSE06's value rests on elemental La, and a hybrid is poorly suited to a metal with partly filled d bands. HSE06 isn't given the part of the larger supercell's change that it has already gained.", "r²SCAN": 7.97, "HSE06": 7.85, "rev-vdW-DF2": 7.48}, {"member": "Cd", "note": "HSE06's value rests on elemental La, and a hybrid is poorly suited to a metal with partly filled d bands.", "r²SCAN": 6.26, "HSE06": 6.35, "rev-vdW-DF2": 6.02}, {"member": "In", "note": "HSE06's value rests on elemental La, and a hybrid is poorly suited to a metal with partly filled d bands.", "r²SCAN": 5.53, "HSE06": 5.65, "rev-vdW-DF2": 5.55}, {"member": "Sn", "note": "HSE06's value rests on elemental La, and a hybrid is poorly suited to a metal with partly filled d bands. It was also given starting structures that our other runs suggested, which other members may have lacked.", "r²SCAN": 5.66, "HSE06": 5.63, "rev-vdW-DF2": 5.72}, {"member": "Sb", "note": "HSE06's value rests on elemental La, and a hybrid is poorly suited to a metal with partly filled d bands. It was also given starting structures that our other runs suggested, which other members may have lacked.", "r²SCAN": 5.94, "HSE06": 5.92, "rev-vdW-DF2": 5.59}, {"member": "Ba", "note": "HSE06's value rests on elemental La, and a hybrid is poorly suited to a metal with partly filled d bands.", "r²SCAN": 2.61, "HSE06": 2.68, "rev-vdW-DF2": 2.24}, {"member": "Ce", "note": "HSE06's value rests on elemental Ce and La, and a hybrid is poorly suited to a metal with partly filled d bands.", "r²SCAN": -0.4, "HSE06": -0.84, "rev-vdW-DF2": -0.17}, {"member": "Gd", "note": "HSE06's value rests on elemental La, and a hybrid is poorly suited to a metal with partly filled d bands. The 4f electrons of Gd are held in the core, in the metal too, which may move all these values alike by some tenths of an eV. Its 4f electrons are held in the core.", "r²SCAN": 0.01, "HSE06": 0.07, "rev-vdW-DF2": 0.07}, {"member": "Er", "note": "HSE06's value rests on elemental La, and a hybrid is poorly suited to a metal with partly filled d bands. The 4f electrons of Er are held in the core, in the metal too, which may move all these values alike by some tenths of an eV. Its 4f electrons are held in the core.", "r²SCAN": 0.03, "HSE06": 0.1, "rev-vdW-DF2": 0.09}, {"member": "Hf", "note": "HSE06's value rests on elemental Hf and La, and a hybrid is poorly suited to a metal with partly filled d bands.", "r²SCAN": -0.21, "HSE06": -0.32, "rev-vdW-DF2": 0.12}, {"member": "Ta", "note": "HSE06's value rests on elemental La and Ta, and a hybrid is poorly suited to a metal with partly filled d bands. The shift of VASP's values is 0.21 eV downwards.", "r²SCAN": 1.08, "HSE06": 0.88, "rev-vdW-DF2": 1.52}, {"member": "W", "note": "HSE06's value rests on elemental La and W, and a hybrid is poorly suited to a metal with partly filled d bands. The shift of VASP's values is 0.53 eV downwards.", "r²SCAN": 4.08, "HSE06": 4.01, "rev-vdW-DF2": 4.43}, {"member": "Re", "note": "HSE06's value rests on elemental La and Re, and a hybrid is poorly suited to a metal with partly filled d bands. The shift of VASP's values is 0.51 eV downwards.", "r²SCAN": 6.84, "HSE06": 6.71, "rev-vdW-DF2": 7.18}, {"member": "Ir", "note": "The charge in mid-gap is 0 in r²SCAN, 0 in HSE06, −1 in rev-vdW-DF2. HSE06's value rests on elemental Ir and La, and a hybrid is poorly suited to a metal with partly filled d bands. The shift of VASP's values is 0.25 eV downwards. At a charge of +6 the larger supercell gave no usable energy for its lowest state.", "r²SCAN": 8.77, "HSE06": 8.44, "rev-vdW-DF2": 8.65}, {"member": "Pt", "note": "HSE06's value rests on elemental La and Pt, and a hybrid is poorly suited to a metal with partly filled d bands.", "r²SCAN": 8.0, "HSE06": 7.66, "rev-vdW-DF2": 7.74}, {"member": "Au", "note": "HSE06's value rests on elemental La, and a hybrid is poorly suited to a metal with partly filled d bands.", "r²SCAN": 8.53, "HSE06": 8.46, "rev-vdW-DF2": 8.02}, {"member": "Pb", "note": "HSE06's value rests on elemental La, and a hybrid is poorly suited to a metal with partly filled d bands.", "r²SCAN": 6.11, "HSE06": 6.27, "rev-vdW-DF2": 5.68}, {"member": "Bi", "note": "HSE06's value rests on elemental La, and a hybrid is poorly suited to a metal with partly filled d bands.", "r²SCAN": 5.98, "HSE06": 6.05, "rev-vdW-DF2": 5.58}], "agreement": {"margin": 0.1, "all methods": {"on_each_member's_sign": {"agree": 46, "disagree": 1, "too_close_to_tell": 3}, "on_each_pair's_order": {"agree": 1118, "disagree": 55, "too_close_to_tell": 52}}, "rev-vdW-DF2 against r²SCAN": {"on_each_member's_sign": {"agree": 46, "disagree": 1, "too_close_to_tell": 3}, "on_each_pair's_order": {"agree": 1146, "disagree": 27, "too_close_to_tell": 52}, "mean_difference": -0.0094, "mean_absolute_difference_as_percent_of_the_mean_size": 6.4, "mean_absolute_difference_in_changes_between_members_as_percent_of_their_mean_size": 12.1}, "HSE06 against r²SCAN": {"on_each_member's_sign": {"agree": 47, "disagree": 0, "too_close_to_tell": 2}, "on_each_pair's_order": {"agree": 1120, "disagree": 13, "too_close_to_tell": 43}, "mean_difference": -0.178, "mean_absolute_difference_as_percent_of_the_mean_size": 5.1, "mean_absolute_difference_in_changes_between_members_as_percent_of_their_mean_size": 9.3}}}, {"quantity": "its charge with the Fermi level in mid-gap", "methods_and_checks": ["Each member is one guest atom in a supercell at one k-point, corrected for the cell's size, and usually by a larger cell in r²SCAN, which in narrow gaps has four. With VASP its structures were searched for in PBEsol and relaxed in r²SCAN, with rVV10 where that is named. The hybrids HSE06 and DD-RSH-CAM, in our DFT code, start mainly from those and from each other's, and r²SCAN's levels are set against HSE06's band edges, so the three aren't independent. Spin–orbit coupling is left out. Where an element has several sites, members may be on different ones. A value that isn't settled is left out, and the members' own records have further doubts. On 104 measured levels r²SCAN was 14% of the gap off on average, which passed our mark. It missed on 3d metals on a site and in Ge. On 105 measured levels HSE06 was 13% of the gap off on average, which passed our mark. It missed on 3d metals on a site, on interstitials and in Ge. On 98 measured levels DD-RSH-CAM was 16% of the gap off on average, which passed our mark. It missed on 3d metals on a site, on interstitials, in Ge, on single acceptors, on interstitial hydrogen and on 3d metals. The tests of the method as it's run here weren't blind: the calculation, and our rules for which values count, were refined after results on those cases had been seen, though nothing was fitted to them. In earlier blind tests against measurement, all three passed our mark on hydrogen and missed it on single donors, and r²SCAN passed it on 3d metals and missed it on single acceptors. In the tallies, a charge of 0 or two equal charges count as too close to tell."], "members": [{"member": "Li", "r²SCAN": -2.0, "HSE06": -2.0, "DD-RSH-CAM": -2.0}, {"member": "Be", "note": "It has no larger supercell.", "r²SCAN": -1.0, "HSE06": -1.0, "DD-RSH-CAM": -1.0}, {"member": "B", "r²SCAN": 0.0, "HSE06": 0.0, "DD-RSH-CAM": 0.0}, {"member": "C", "r²SCAN": 1.0, "HSE06": 1.0, "DD-RSH-CAM": 1.0}, {"member": "Na", "note": "HSE06 isn't given the part of the larger supercell's change that it has already gained.", "r²SCAN": -2.0, "HSE06": -2.0, "DD-RSH-CAM": -2.0}, {"member": "Mg", "r²SCAN": -1.0, "HSE06": -1.0, "DD-RSH-CAM": -1.0}, {"member": "Al", "note": "It was also given starting structures that our other runs suggested, which other members may have lacked.", "r²SCAN": 0.0, "HSE06": 0.0, "DD-RSH-CAM": 0.0}, {"member": "Si", "r²SCAN": 1.0, "HSE06": 1.0, "DD-RSH-CAM": 1.0}, {"member": "P", "r²SCAN": 2.0, "HSE06": 2.0, "DD-RSH-CAM": 2.0}, {"member": "K", "r²SCAN": -2.0, "HSE06": -2.0, "DD-RSH-CAM": -2.0}, {"member": "Ca", "r²SCAN": -1.0, "HSE06": -1.0, "DD-RSH-CAM": -1.0}, {"member": "Sc", "r²SCAN": 0.0, "HSE06": 0.0, "DD-RSH-CAM": 0.0}, {"member": "Ti", "r²SCAN": 1.0, "HSE06": 1.0, "DD-RSH-CAM": 1.0}, {"member": "V", "note": "It was also given starting structures that our other runs suggested, which other members may have lacked.", "r²SCAN": 2.0, "HSE06": 1.0, "DD-RSH-CAM": 1.0}, {"member": "Cr", "r²SCAN": 1.0, "HSE06": 1.0, "DD-RSH-CAM": 0.0}, {"member": "Mn", "note": "It was also given starting structures that our other runs suggested, which other members may have lacked.", "r²SCAN": -1.0, "HSE06": -1.0, "DD-RSH-CAM": -1.0}, {"member": "Fe", "r²SCAN": 0.0, "HSE06": 0.0, "DD-RSH-CAM": 0.0}, {"member": "Co", "note": "It was also given starting structures that our other runs suggested, which other members may have lacked.", "r²SCAN": -1.0, "HSE06": -1.0, "DD-RSH-CAM": -1.0}, {"member": "Ni", "note": "It was also given starting structures that our other runs suggested, which other members may have lacked.", "r²SCAN": -1.0, "HSE06": -1.0}, {"member": "Cu", "note": "It has no larger supercell.", "r²SCAN": -2.0, "HSE06": -2.0, "DD-RSH-CAM": -1.0}, {"member": "Zn", "r²SCAN": -1.0, "HSE06": -1.0, "DD-RSH-CAM": -1.0}, {"member": "Ga", "r²SCAN": 0.0, "HSE06": 0.0, "DD-RSH-CAM": 0.0}, {"member": "Ge", "note": "It was also given starting structures that our other runs suggested, which other members may have lacked.", "r²SCAN": 1.0, "HSE06": 1.0, "DD-RSH-CAM": 1.0}, {"member": "As", "r²SCAN": 0.0, "HSE06": 0.0, "DD-RSH-CAM": 2.0}, {"member": "Sr", "note": "It was also given starting structures that our other runs suggested, which other members may have lacked.", "r²SCAN": -1.0, "HSE06": -1.0, "DD-RSH-CAM": -1.0}, {"member": "Y", "r²SCAN": 0.0, "HSE06": 0.0, "DD-RSH-CAM": 0.0}, {"member": "Zr", "r²SCAN": 1.0, "HSE06": 1.0, "DD-RSH-CAM": 1.0}, {"member": "Nb", "note": "At a charge of +3 the larger supercell gave no usable energy for its lowest state.", "r²SCAN": 2.0, "HSE06": 2.0, "DD-RSH-CAM": 2.0}, {"member": "Mo", "r²SCAN": 2.0, "HSE06": 2.0, "DD-RSH-CAM": 2.0}, {"member": "Ru", "r²SCAN": 0.0, "HSE06": 0.0, "DD-RSH-CAM": 0.0}, {"member": "Rh", "note": "At a charge of +6 and +5 the larger supercell gave no usable energy for its lowest state.", "r²SCAN": -1.0}, {"member": "Pd", "r²SCAN": -1.0, "HSE06": -1.0, "DD-RSH-CAM": -1.0}, {"member": "Ag", "note": "HSE06 isn't given the part of the larger supercell's change that it has already gained.", "r²SCAN": -2.0, "HSE06": -2.0, "DD-RSH-CAM": -2.0}, {"member": "Cd", "r²SCAN": -1.0, "HSE06": -1.0, "DD-RSH-CAM": -1.0}, {"member": "In", "r²SCAN": 0.0, "HSE06": 0.0, "DD-RSH-CAM": 0.0}, {"member": "Sn", "note": "It was also given starting structures that our other runs suggested, which other members may have lacked.", "r²SCAN": 1.0, "HSE06": 1.0, "DD-RSH-CAM": 1.0}, {"member": "Sb", "note": "It was also given starting structures that our other runs suggested, which other members may have lacked.", "r²SCAN": 0.0, "HSE06": 0.0, "DD-RSH-CAM": 2.0}, {"member": "Ba", "r²SCAN": -1.0, "HSE06": -1.0, "DD-RSH-CAM": -1.0}, {"member": "Ce", "r²SCAN": 1.0, "HSE06": 1.0, "DD-RSH-CAM": 1.0}, {"member": "Gd", "note": "Its 4f electrons are held in the core.", "r²SCAN": 0.0, "HSE06": 0.0, "DD-RSH-CAM": 0.0}, {"member": "Er", "note": "Its 4f electrons are held in the core.", "r²SCAN": 0.0, "HSE06": 0.0, "DD-RSH-CAM": 0.0}, {"member": "Hf", "r²SCAN": 1.0, "HSE06": 1.0, "DD-RSH-CAM": 1.0}, {"member": "Ta", "r²SCAN": 2.0, "HSE06": 2.0, "DD-RSH-CAM": 2.0}, {"member": "W", "r²SCAN": 3.0, "HSE06": 3.0, "DD-RSH-CAM": 3.0}, {"member": "Re", "r²SCAN": 2.0, "HSE06": 2.0, "DD-RSH-CAM": 2.0}, {"member": "Ir", "note": "At a charge of +6 the larger supercell gave no usable energy for its lowest state.", "r²SCAN": 0.0, "HSE06": 0.0}, {"member": "Pt", "r²SCAN": -1.0, "HSE06": -1.0, "DD-RSH-CAM": -1.0}, {"member": "Au", "r²SCAN": -2.0, "HSE06": -2.0, "DD-RSH-CAM": -2.0}, {"member": "Pb", "r²SCAN": -1.0, "HSE06": -1.0, "DD-RSH-CAM": -1.0}, {"member": "Bi", "r²SCAN": 0.0, "HSE06": 0.0, "DD-RSH-CAM": 0.0}], "agreement": {"all methods": {"on_each_member's_sign": {"agree": 34, "disagree": 0, "too_close_to_tell": 15}, "on_each_pair's_order": {"agree": 879, "disagree": 20, "too_close_to_tell": 277}}, "HSE06 against r²SCAN": {"on_each_member's_sign": {"agree": 35, "disagree": 0, "too_close_to_tell": 14}, "on_each_pair's_order": {"agree": 932, "disagree": 0, "too_close_to_tell": 244}, "mean_difference": -0.0204, "mean_absolute_difference_as_percent_of_the_mean_size": 2.0, "mean_absolute_difference_in_changes_between_members_as_percent_of_their_mean_size": 2.8}, "DD-RSH-CAM against r²SCAN": {"on_each_member's_sign": {"agree": 33, "disagree": 0, "too_close_to_tell": 14}, "on_each_pair's_order": {"agree": 810, "disagree": 20, "too_close_to_tell": 251}, "mean_difference": 0.0638, "mean_absolute_difference_as_percent_of_the_mean_size": 14.6, "mean_absolute_difference_in_changes_between_members_as_percent_of_their_mean_size": 19.6}}}, {"quantity": "the distance from the guest to its nearest atom at that charge, in Å", "methods_and_checks": ["It is VASP's, in the first supercell, after a search in PBEsol, and wasn't checked against measurement. Each functional relaxes from the last one's structure, and stops once it's predicted to gain under 8 meV more (16 in r²SCAN, after its first step), so distances may be a few hundredths of an Å off its own minimum, or still the last one's."], "members": [{"member": "Li", "r²SCAN": 2.06}, {"member": "Be", "note": "It has no larger supercell.", "r²SCAN": 1.59}, {"member": "B", "r²SCAN": 1.39}, {"member": "C", "r²SCAN": 1.31}, {"member": "Na", "note": "HSE06 isn't given the part of the larger supercell's change that it has already gained.", "r²SCAN": 2.32}, {"member": "Mg", "r²SCAN": 2.01}, {"member": "Al", "note": "It was also given starting structures that our other runs suggested, which other members may have lacked.", "r²SCAN": 1.79}, {"member": "Si", "r²SCAN": 1.64}, {"member": "P", "r²SCAN": 1.54}, {"member": "K", "r²SCAN": 2.54}, {"member": "Ca", "r²SCAN": 2.29}, {"member": "Sc", "r²SCAN": 2.02}, {"member": "Ti", "r²SCAN": 1.84}, {"member": "V", "note": "It was also given starting structures that our other runs suggested, which other members may have lacked.", "r²SCAN": 1.72}, {"member": "Cr", "r²SCAN": 1.78}, {"member": "Mn", "note": "It was also given starting structures that our other runs suggested, which other members may have lacked.", "r²SCAN": 2.05}, {"member": "Fe", "r²SCAN": 1.9}, {"member": "Co", "note": "It was also given starting structures that our other runs suggested, which other members may have lacked.", "r²SCAN": 1.96}, {"member": "Ni", "note": "It was also given starting structures that our other runs suggested, which other members may have lacked.", "r²SCAN": 2.0}, {"member": "Cu", "note": "It has no larger supercell.", "r²SCAN": 1.84}, {"member": "Zn", "r²SCAN": 1.99}, {"member": "Ga", "r²SCAN": 1.86}, {"member": "Ge", "note": "It was also given starting structures that our other runs suggested, which other members may have lacked.", "r²SCAN": 1.77}, {"member": "As", "r²SCAN": 1.82}, {"member": "Sr", "note": "It was also given starting structures that our other runs suggested, which other members may have lacked.", "r²SCAN": 2.43}, {"member": "Y", "r²SCAN": 2.24}, {"member": "Zr", "r²SCAN": 2.05}, {"member": "Nb", "note": "At a charge of +3 the larger supercell gave no usable energy for its lowest state.", "r²SCAN": 1.9}, {"member": "Mo", "r²SCAN": 1.78}, {"member": "Ru", "r²SCAN": 1.94}, {"member": "Rh", "note": "At a charge of +6 and +5 the larger supercell gave no usable energy for its lowest state.", "r²SCAN": 1.97}, {"member": "Pd", "r²SCAN": 2.01}, {"member": "Ag", "note": "HSE06 isn't given the part of the larger supercell's change that it has already gained.", "r²SCAN": 2.3}, {"member": "Cd", "r²SCAN": 2.2}, {"member": "In", "r²SCAN": 2.07}, {"member": "Sn", "note": "It was also given starting structures that our other runs suggested, which other members may have lacked.", "r²SCAN": 2.11}, {"member": "Sb", "note": "It was also given starting structures that our other runs suggested, which other members may have lacked.", "r²SCAN": 2.06}, {"member": "Ba", "r²SCAN": 2.55}, {"member": "Ce", "r²SCAN": 2.29}, {"member": "Gd", "note": "Its 4f electrons are held in the core.", "r²SCAN": 2.27}, {"member": "Er", "note": "Its 4f electrons are held in the core.", "r²SCAN": 2.2}, {"member": "Hf", "r²SCAN": 2.12}, {"member": "Ta", "r²SCAN": 2.03}, {"member": "W", "r²SCAN": 1.94}, {"member": "Re", "r²SCAN": 1.87}, {"member": "Ir", "note": "At a charge of +6 the larger supercell gave no usable energy for its lowest state.", "r²SCAN": 1.89}, {"member": "Pt", "r²SCAN": 2.02}, {"member": "Au", "r²SCAN": 2.01}, {"member": "Pb", "r²SCAN": 2.41}, {"member": "Bi", "r²SCAN": 2.22}]}]}